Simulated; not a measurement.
{"formula": "Ti3Ni4Ga", "space_group": "P4/mmm", "property": "plasma frequency and Fermi velocity", "method": {"name": "r²SCAN", "program": "The DFT code and BoltzTraP2 26.3.1", "known_error": "In our tests on 28 metals, its plasma frequencies missed the measured ones by 13% in the median and were mostly too high, most of all in the magnets Fe and FeSn, at 1.7 and 2.6 times the measured."}, "notes": ["BoltzTraP2 interpolated the bands from 189 irreducible k-points. The sums over the Fermi surface are at 300 K, without spin–orbit coupling. The plasma frequency is Drude's, unscreened. All electrons are taken to have one mean free path λ, which isn't calculated. Correlations that make electrons heavier are left out."], "structure": {"cell": {"a": 4.209, "c": 5.863}, "sites": [["Ti", "1a", 0, 0, 0], ["Ti", "1b", 0, 0, 0.5], ["Ti", "1c", 0.5, 0.5, 0], ["Ni", "4i", 0, 0.5, 0.2435], ["Ga", "1d", 0.5, 0.5, 0.5]], "relaxed_in": "r²SCAN", "starting_structure": "a calculated one from the Alexandria database"}, "values": {"plasma_frequency_eV": 3.95, "rms_fermi_velocity_1e5_m_per_s": 2.83, "resistivity_times_mean_free_path_1e-16_ohm_m2": 9.42, "lowest_plasma_frequency_eV": 3.65, "highest_plasma_frequency_eV": 4.5, "resistivity_times_mean_free_path_along_best_axis_1e-16_ohm_m2": 7.39, "resistivity_times_mean_free_path_along_worst_axis_1e-16_ohm_m2": 10.9}, "ground_state": {"method": "r²SCAN", "program": "dft", "energy_above_hull_meV_per_atom": 85, "magnetic_order": "none"}, "notes_on_the_results": {"notes": ["The plasma frequency is 3.65 eV in the ab plane and 4.50 along c, with a root mean square of 3.95. On their own k-mesh, these sums have 0.97 states per eV and atom at the Fermi level.", "The resistivity times λ is 10.9 × 10⁻¹⁶ Ω m² in the ab plane and 7.39 along c, with a harmonic mean of 9.42."]}, "run_times": {"this_property": ["r²SCAN single point with band energies, 2 runs (8 atoms, 490 k-points): 15 s (bands at 84 k-points) and 17 s (bands at 189 k-points) on 4 vCPUs (AMD EPYC).", "r²SCAN single point with band energies (8 atoms, 490 k-points, bands at 320 k-points): 12 s on 16 vCPUs (AMD EPYC).", "BoltzTraP2, band interpolation and Boltzmann transport, 2 runs (8 atoms, 8 bands): 4 s (84 irreducible k-points) and 4 s (189 irreducible k-points) on 4 vCPUs (AMD EPYC).", "Together these used 5.9 vCPU-minutes."]}}